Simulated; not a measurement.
{"material": "amorphous SiO₂/largely crystalline HfO₂ with an oxide layer of 50% Al and 50% Ta, at 10.9×10¹⁴ cations/cm²", "family": "thinner and thicker dipole layers between amorphous silica and largely crystalline hafnia", "design": {"dopant": "Ta", "codopant": "Al", "share": 50, "cations": 12}, "added_cations_1e14_per_cm2": {"Al": 5.44, "Ta": 5.44}, "method": "Learned potentials made this structure. NEP89 quenched the two films, and PET-MAD relaxed them, and then, with every mass set to 25 u, melted the middle of the stack at 5000 K, held it at 3200 K for 4.5 ps, cooled it to 1400 K in 9 ps and then to 100 K, and relaxed it. r²SCAN at 500 eV (PAW, Γ point, dipole correction) then relaxed it for up to 12 steps, towards 0.12 eV/Å. Atoms tagged 0 stayed where the potentials put them, and those tagged 2 moved as one body. The undoped stacks' and crystalline oxides' values were calculated beforehand in the DFT code, with the same PAW files. A threshold shift is the vacuum step of a blank, which is the same stack with a layer of HfO₂, less this stack's. The blank's layer has as many cations as this one. What HSE06 adds to the blank is taken from a blank with eight. No cell was tested for whether bonds still join the silica to the hafnia.", "check_against_measurements": "At this dose the method failed its check. With La, Al and Y, mean shifts from the blank were 0.37 V off, where predicting no shift gives 0.29, though the three came out in the measured order. From the stack with no layer, which wasn't the check's zero, they were 0.20 V off. The measured values were interpolated or scaled from other doses, and the other elements and quantities are unchecked at this one. Measured with Al alone, in other stacks: +40 mV for each 10¹⁴/cm² (Suarez-Segovia et al., IEEE Electron Device Letters), and +0.12 V for 0.56 nm of its oxide (Zheng et al., IEEE Transactions on Electron Devices, 2022). Measured with Ta alone, in other stacks: about +0.1 V from a cap of unknown dose (Sato et al., VLSI Symposium 2008).", "limits": "There is no silicon channel, gate metal or fixed charge, and the layer was put at the interface by hand. The potentials have no explicit long-range electrostatics. PET-MAD's energies favour large dipoles more than r²SCAN's do, so it probably exaggerates differences between layers. The slab's free faces can set its gap. The melt's height is fixed by an assumed volume for each oxide, which the added thickness mostly repeats.", "note": "This is one small glass. Its step scatters from glass to glass by 0.6 to 1.2 V, depending on the layer, so only the mean of many is a prediction. A state's shares are as the DFT code divides it among the atoms, and another division would give other shares.", "zero_of_the_shifts": "The blank only adds HfO₂ to HfO₂, which should shift nothing, yet its vacuum step lies 0.41 ± 0.05 V from that of the stack with no layer, for an unknown cause. So the zero of these shifts is unsure by about that much, and those from the blank were mostly more negative than the measured ones.", "threshold_shift_of_all_cells_V": {"mean": 0.024, "standard_error": 0.073, "cells": 128, "mean_from_the_stack_with_no_layer": 0.434}, "r2SCAN": {"vacuum_step_hafnia_less_silica_eV": -2.924, "slab_gap_eV": 3.252, "highest_filled_state_shares": {"Si": 0.02, "O": 0.95, "Hf": 0.0, "Al": 0.02, "Ta": 0.0}, "lowest_empty_state_shares": {"Si": 0.0, "O": 0.34, "Hf": 0.23, "Al": 0.0, "Ta": 0.43}, "threshold_shift_V": 0.848, "largest_force_left_eV_per_angstrom": 0.075, "dopants": {"Al": {"effective_coordination_number": 4.19, "oxygen_bond_angstrom": 1.79, "share_of_its_oxygens_on_Si": 0.5, "share_of_its_oxygens_on_Hf": 0.17}, "Ta": {"effective_coordination_number": 4.39, "oxygen_bond_angstrom": 1.905, "share_of_its_oxygens_on_Si": 0.24, "share_of_its_oxygens_on_Hf": 0.52}}, "Si_O_Si_bridges": 39, "oxygens_on_one_Si": 18, "O_O_bonds": 0}, "structure_from_the_learned_potentials": {"cell_angstrom": [10.5, 10.5, 30.0], "elements": "Si Si Si O O Si O Si O O O O O Si O Si O Si O O O Si O O Si O O O O O Si Si Si O Si Si O Si O O O O Si O Si O O O O O Si Si O O O Si Si O O O Si O O Si O O O O O O O O Hf O O O Hf O O O O O O O O O O O Hf Hf O O O O Hf O Hf Hf Hf Hf Hf O O O O Hf O Hf O Hf Hf O O O O Hf O O Hf O Hf Hf Hf O O Hf Hf O Hf Hf O O O O Hf O O O O O O O O O Al Ta O O O O O Ta O O Al O Ta Ta O Al Ta Ta O O O O O Al O O O O Al O O O O O O Al", "tags": "100000100111101010100010000011111100110000011010001111111110111101101000122212212212222111111221112121211212122211211122211221112212212111221221111111111111111111111111111111111111", "positions_angstrom": [[3.432, 4.772, 10.868], [4.351, 6.326, 8.602], [2.448, 8.462, 7.753], [2.838, 4.144, 5.913], [7.627, 9.33, 5.056], [5.653, 1.527, 7.503], [5.17, 0.725, 8.807], [7.677, 0.293, 5.75], [6.146, 0.677, 6.183], [0.506, 0.848, 13.398], [8.952, 7.443, 11.954], [3.835, 6.166, 10.1], [3.346, 5.246, 12.389], [7.079, 5.138, 5.856], [7.325, 9.544, 10.49], [1.261, 4.443, 6.163], [2.011, 4.225, 10.222], [0.442, 7.311, 6.104], [4.815, 9.104, 10.419], [1.574, 8.473, 6.37], [0.241, 3.421, 5.362], [9.214, 2.897, 5.678], [9.612, 2.61, 12.14], [8.537, 1.519, 5.019], [8.112, 7.9, 5.686], [5.745, 7.101, 8.444], [7.882, 7.853, 7.307], [10.353, 6.924, 7.555], [10.329, 2.684, 15.086], [9.546, 10.357, 11.633], [0.101, 7.554, 9.046], [8.858, 9.982, 10.225], [7.884, 6.464, 11.217], [0.341, 6.184, 9.883], [7.291, 6.694, 8.296], [4.309, 4.074, 6.592], [6.438, 7.162, 11.415], [3.409, 7.589, 15.753], [3.362, 9.729, 8.101], [4.557, 2.524, 6.904], [8.149, 4.062, 5.294], [8.451, 0.153, 7.168], [8.473, 1.536, 8.036], [9.572, 8.702, 9.538], [4.084, 10.27, 9.517], [7.405, 5.312, 7.448], [1.481, 8.382, 9.037], [3.285, 7.091, 7.668], [7.002, 2.208, 8.106], [9.685, 7.836, 5.251], [6.142, 8.793, 11.323], [8.755, 3.54, 11.108], [8.123, 6.45, 9.622], [8.286, 4.996, 11.768], [9.816, 3.826, 9.882], [9.584, 1.083, 12.677], [3.392, 0.966, 12.231], [9.004, 0.908, 9.434], [2.591, 2.247, 12.815], [4.376, 4.826, 8.026], [10.093, 2.74, 16.659], [2.665, 6.261, 15.112], [9.721, 1.2, 17.242], [0.67, 4.635, 9.401], [0.984, 4.418, 7.783], [3.228, 0.635, 10.601], [4.611, 3.692, 10.755], [9.368, 2.627, 7.276], [8.196, 0.932, 13.578], [7.318, 6.586, 5.121], [1.026, 5.926, 5.525], [5.529, 4.662, 5.666], [1.233, 9.738, 20.714], [3.817, 6.393, 23.158], [6.304, 1.147, 24.917], [3.817, 9.893, 23.16], [6.377, 2.926, 20.886], [6.346, 6.394, 22.961], [1.099, 6.389, 22.982], [5.297, 8.162, 21.348], [6.303, 4.645, 24.915], [3.504, 1.14, 24.978], [0.508, 5.885, 16.672], [8.744, 8.141, 24.981], [1.058, 4.64, 24.938], [6.304, 8.15, 24.911], [9.073, 2.886, 23.166], [2.443, 10.498, 18.378], [6.397, 9.909, 20.812], [4.253, 8.183, 18.895], [10.392, 9.73, 19.248], [7.462, 1.384, 20.349], [5.109, 2.902, 19.341], [6.346, 9.9, 22.957], [2.356, 6.39, 24.561], [8.328, 9.605, 20.595], [9.166, 4.798, 19.13], [6.083, 0.338, 17.031], [10.191, 1.138, 23.461], [9.172, 0.856, 19.449], [7.597, 9.892, 24.545], [6.641, 8.172, 19.326], [1.1, 9.892, 22.98], [4.338, 1.42, 17.362], [0.118, 4.687, 21.273], [2.355, 2.889, 24.561], [4.978, 6.321, 19.269], [10.188, 4.638, 23.463], [7.477, 4.385, 20.099], [7.596, 6.391, 24.548], [2.355, 9.891, 24.562], [9.073, 9.889, 23.164], [0.198, 6.298, 19.278], [2.336, 0.927, 20.918], [6.348, 2.89, 22.958], [0.992, 2.729, 20.868], [2.54, 3.054, 19.657], [5.082, 1.191, 21.326], [7.596, 2.888, 24.547], [3.504, 8.14, 24.977], [4.935, 4.643, 23.442], [3.949, 4.578, 19.48], [6.411, 6.449, 20.762], [1.101, 2.885, 22.979], [3.819, 2.892, 23.162], [8.691, 8.12, 19.247], [3.774, 1.309, 19.547], [2.678, 5.488, 20.709], [4.934, 8.144, 23.439], [4.936, 1.143, 23.441], [5.026, 10.173, 19.328], [1.06, 8.142, 24.938], [8.742, 4.638, 24.979], [7.293, 9.548, 15.604], [10.189, 8.141, 23.463], [5.207, 4.69, 21.318], [10.343, 1.017, 21.282], [4.68, 9.335, 17.09], [1.06, 1.142, 24.938], [8.746, 1.137, 24.98], [9.447, 8.4, 17.231], [9.074, 6.39, 23.169], [3.503, 4.642, 24.976], [0.885, 8.368, 13.332], [1.496, 9.889, 14.067], [3.124, 0.087, 16.638], [8.42, 6.283, 17.941], [2.478, 8.165, 20.164], [4.829, 7.708, 15.016], [9.976, 2.793, 19.548], [9.079, 3.805, 17.339], [6.469, 1.5, 14.086], [2.526, 8.993, 15.511], [2.963, 10.177, 13.092], [5.804, 2.875, 11.648], [6.876, 1.822, 15.897], [10.145, 7.061, 13.348], [9.043, 10.003, 16.335], [2.174, 3.854, 14.792], [5.759, 9.066, 14.528], [1.13, 6.461, 20.86], [1.932, 4.72, 16.502], [5.123, 0.205, 15.021], [0.638, 5.528, 13.204], [7.355, 2.801, 10.845], [10.41, 9.824, 15.212], [1.09, 3.212, 17.245], [9.462, 6.688, 16.594], [6.338, 3.174, 13.393], [8.378, 6.653, 20.541], [0.135, 8.1, 21.383], [5.07, 1.332, 12.373], [1.409, 2.244, 14.199], [3.428, 4.7, 17.567], [7.795, 10.401, 18.067], [3.286, 7.347, 17.367], [6.151, 9.271, 12.867], [2.096, 1.039, 15.42], [9.135, 6.954, 14.909], [2.305, 5.247, 13.671]]}, "structure_after_r2SCAN": {"cell_angstrom": [10.5, 10.5, 30.0], "elements": "Si Si Si O O Si O Si O O O O O Si O Si O Si O O O Si O O Si O O O O O Si Si Si O Si Si O Si O O O O Si O Si O O O O O Si Si O O O Si Si O O O Si O O Si O O O O O O O O Hf O O O Hf O O O O O O O O O O O Hf Hf O O O O Hf O Hf Hf Hf Hf Hf O O O O Hf O Hf O Hf Hf O O O O Hf O O Hf O Hf Hf Hf O O Hf Hf O Hf Hf O O O O Hf O O O O O O O O O Al Ta O O O O O Ta O O Al O Ta Ta O Al Ta Ta O O O O O Al O O O O Al O O O O O O Al", "tags": "100000100111101010100010000011111100110000011010001111111110111101101000122212212212222111111221112121211212122211211122211221112212212111221221111111111111111111111111111111111111", "positions_angstrom": [[3.442, 4.755, 10.836], [4.351, 6.326, 8.602], [2.448, 8.462, 7.753], [2.838, 4.144, 5.913], [7.627, 9.33, 5.056], [5.653, 1.527, 7.503], [5.167, 0.736, 8.815], [7.677, 0.293, 5.75], [6.146, 0.677, 6.183], [0.518, 0.796, 13.377], [8.976, 7.449, 11.953], [3.849, 6.166, 10.105], [3.398, 5.201, 12.371], [7.079, 5.138, 5.856], [7.346, 9.583, 10.511], [1.261, 4.443, 6.163], [2.008, 4.236, 10.215], [0.442, 7.311, 6.104], [4.828, 9.151, 10.453], [1.574, 8.473, 6.37], [0.241, 3.421, 5.362], [9.214, 2.897, 5.678], [9.608, 2.594, 12.117], [8.537, 1.519, 5.019], [8.112, 7.9, 5.686], [5.745, 7.101, 8.444], [7.882, 7.853, 7.307], [10.353, 6.924, 7.555], [10.385, 2.631, 15.04], [9.629, 10.328, 11.577], [0.106, 7.553, 9.036], [8.884, 9.982, 10.194], [7.88, 6.486, 11.237], [0.338, 6.191, 9.887], [7.291, 6.694, 8.296], [4.309, 4.074, 6.592], [6.455, 7.226, 11.487], [3.48, 7.505, 15.675], [3.362, 9.729, 8.101], [4.557, 2.524, 6.904], [8.149, 4.062, 5.294], [8.451, 0.153, 7.168], [8.473, 1.536, 8.036], [9.554, 8.688, 9.503], [4.079, 10.274, 9.499], [7.405, 5.312, 7.448], [1.484, 8.382, 9.04], [3.285, 7.091, 7.668], [7.002, 2.208, 8.106], [9.685, 7.836, 5.251], [6.161, 8.854, 11.346], [8.753, 3.552, 11.099], [8.088, 6.457, 9.645], [8.285, 5.009, 11.787], [9.815, 3.843, 9.884], [9.618, 1.054, 12.617], [3.36, 0.937, 12.154], [9.01, 0.917, 9.43], [2.571, 2.22, 12.744], [4.376, 4.826, 8.026], [10.204, 2.636, 16.616], [2.694, 6.199, 15.052], [9.902, 1.086, 17.189], [0.667, 4.642, 9.391], [0.984, 4.418, 7.783], [3.162, 0.626, 10.537], [4.602, 3.658, 10.701], [9.368, 2.627, 7.276], [8.228, 0.846, 13.486], [7.318, 6.586, 5.121], [1.026, 5.926, 5.525], [5.529, 4.662, 5.666], [1.413, 9.632, 20.673], [4.024, 6.289, 23.117], [6.511, 1.043, 24.876], [4.024, 9.788, 23.118], [6.53, 2.814, 20.83], [6.554, 6.289, 22.919], [1.307, 6.285, 22.94], [5.479, 8.069, 21.317], [6.51, 4.54, 24.873], [3.712, 1.035, 24.937], [0.57, 5.798, 16.674], [8.951, 8.037, 24.939], [1.266, 4.536, 24.896], [6.511, 8.046, 24.869], [9.281, 2.782, 23.125], [2.658, 10.401, 18.24], [6.598, 9.798, 20.748], [4.383, 8.112, 18.788], [10.593, 9.651, 19.198], [7.653, 1.287, 20.338], [5.298, 2.8, 19.263], [6.553, 9.796, 22.915], [2.563, 6.286, 24.52], [8.545, 9.531, 20.554], [9.294, 4.667, 19.046], [6.21, 0.275, 17.004], [10.398, 1.034, 23.419], [9.349, 0.765, 19.408], [7.804, 9.787, 24.504], [6.906, 8.084, 19.343], [1.308, 9.787, 22.939], [4.49, 1.359, 17.308], [0.343, 4.58, 21.254], [2.563, 2.785, 24.519], [5.15, 6.265, 19.176], [10.396, 4.534, 23.422], [7.629, 4.261, 20.026], [7.804, 6.287, 24.506], [2.563, 9.786, 24.52], [9.28, 9.785, 23.123], [0.286, 6.249, 19.266], [2.499, 0.826, 20.811], [6.556, 2.785, 22.917], [1.198, 2.604, 20.82], [2.754, 2.981, 19.64], [5.253, 1.086, 21.277], [7.804, 2.783, 24.506], [3.711, 8.036, 24.936], [5.142, 4.539, 23.4], [4.15, 4.495, 19.361], [6.57, 6.368, 20.7], [1.308, 2.78, 22.937], [4.027, 2.788, 23.121], [8.978, 7.969, 19.314], [3.948, 1.206, 19.436], [2.856, 5.469, 20.535], [5.141, 8.04, 23.398], [5.144, 1.038, 23.399], [5.229, 10.085, 19.255], [1.267, 8.038, 24.897], [8.95, 4.533, 24.937], [7.359, 9.456, 15.582], [10.397, 8.036, 23.422], [5.367, 4.595, 21.261], [10.53, 0.917, 21.257], [4.855, 9.226, 17.025], [1.268, 1.038, 24.896], [8.954, 1.033, 24.938], [9.528, 8.314, 17.234], [9.281, 6.286, 23.127], [3.71, 4.538, 24.934], [0.933, 8.264, 13.325], [1.516, 9.818, 13.999], [3.294, 0.036, 16.471], [8.545, 6.168, 17.927], [2.666, 8.134, 20.092], [4.898, 7.596, 14.928], [10.186, 2.694, 19.516], [9.14, 3.63, 17.324], [6.473, 1.349, 13.952], [2.629, 8.923, 15.441], [2.956, 10.145, 13.022], [5.793, 2.834, 11.583], [6.934, 1.686, 15.755], [10.187, 6.966, 13.302], [9.133, 9.901, 16.313], [2.217, 3.794, 14.754], [5.827, 8.985, 14.554], [1.278, 6.327, 20.825], [2.028, 4.673, 16.454], [5.1, 0.109, 15.02], [0.654, 5.416, 13.148], [7.353, 2.829, 10.803], [10.495, 9.739, 15.182], [1.185, 3.158, 17.194], [9.54, 6.621, 16.562], [6.355, 3.046, 13.334], [8.539, 6.508, 20.58], [0.289, 7.995, 21.326], [5.034, 1.284, 12.278], [1.444, 2.192, 14.15], [3.554, 4.598, 17.487], [7.936, 10.412, 18.014], [3.383, 7.258, 17.29], [6.192, 9.382, 12.902], [2.184, 1.004, 15.354], [9.208, 6.893, 14.886], [2.322, 5.174, 13.618]]}, "run_times": ["melt and quench of 2 cells with the learned potential PET-MAD, 64 runs (180 atoms): 3,320 to 6,117 s each on 4 vCPUs (AMD EPYC, Intel Xeon).", "r²SCAN relaxation, 128 runs (180 atoms): 128 to 906 s each on 16 vCPUs (AMD EPYC, Intel Xeon).", "HSE06 single point, 4 runs (180 atoms): 454 to 671 s each on 16 vCPUs (AMD EPYC)."]}